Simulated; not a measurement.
{"fragment": "SiHI2", "formula": "SiHI2", "covered_by": "Br*, 12 in the cell, or 7.9 a nm²", "face": "TaSi₂(10-12)", "about": "Part of a network of reactions for the thermal atomic layer deposition of TaSi2 on itself. The slab was cut from the crystal at rev-vdW-DF2's lattice (a = 4.800, c = 6.586 Å), and is 7.6 Å thick, with its lowest 52% of atoms held and Si outermost. In rev-vdW-DF2 it had the lowest surface energy of 24 endings of 6 low-index faces that aren't polar, each in its smallest cell, at chemical potentials midway between those of the film's equilibria with its two neighbouring solids. In rev-vdW-DF2's tests of this slab with Cl, CO and an adatom, a finer k-mesh than the energies' moved an energy of adsorption by up to 0.009 eV (0.6%), a wider cell (where the site was the same) by 0.01 eV (0.7%), and more held layers by 0.06 eV (3.8%), where the percentages are of those energies' mean size.", "method": "Plane-wave PAW DFT in our DFT code. rev-vdW-DF2 made the structures and vibrations, from starts that learned potentials proposed, and r²SCAN+rVV10, optB88-vdW and RPBE are single points on those structures. optB88-vdW is close kin to rev-vdW-DF2, so their agreement shows little. RPBE has no dispersion, so it binds large fragments too weakly, to the slab and to each other. A star marks what is adsorbed. Energies are electronic, with no zero-point energy unless they say so. PET-MAD ran with D3 dispersion. The slab is Ta27Si60, with its lowest 45 atoms held, in a cell of 1.53 nm² by 25 Å, with a dipole correction. Its k-mesh is 2×2 shifted for structures and 3×3 shifted for energies, which are extrapolated from a Gaussian smearing of 0.2 eV. Each energy had a search for lower electronic states. rev-vdW-DF2's also tested for a magnet, and the other methods have spin only where it found one. In a bond or a structure the slab's atoms are marked (s) and the layer's (l), and z is from the slab's highest atom under the layer alone. Atoms count as bonded within 1.22 times the sum of their covalent radii plus 0.1 Å, and hollows of different stacking aren't told apart. Wavenumbers are with the slab held still, so by the reduced mass the stretch of a bond to one of its atoms is too low, by up to about half where that atom is much the lighter. The layer is held still too, so the stretch of a heavy atom's bond to one of its light atoms can be several times too low. The layer's copies are spectators, and whatever the equation names is added to them. Every structure has that same count, which stay whole on the slab but are arranged anew, and its energy is taken against the layer alone, as its own search arranged it, which needn't be the lowest way. What is added can squeeze the spectators into the rest of a small cell, which can cost more than on a wide face at this coverage. Only a metal atom that is added, bare or in a complex, may bond to spectators, and not if one of its ligands is their like. Any other bond to one counts as another species, and so as another step. Whether such a layer would form, or last at a process's temperature, isn't tested here.", "the_layer_alone_in_rev-vdW-DF2": {"copies_by_their_bonds": {"Br to 1 Si and 1 Ta": 6, "Br to 1 Si": 5, "Br to 1 Ta": 1}, "it_rebuilds_the_face": "It moves atoms of the slab by up to about 1.4 Å."}, "known_errors": ["Against 9 binding energies of H, O and small molecules on Ru, Rh and Ir, derived from measurements, the mean absolute error was 0.33 eV (29% of the mean size) in rev-vdW-DF2, 0.49 (43%) in r²SCAN+rVV10, 0.33 (29%) in optB88-vdW and 0.29 (25%) in RPBE. In rev-vdW-DF2, all of them were too strong. RPBE's error is mostly that of NH₃ and two alkanes, which it binds too weakly or not at all. In rev-vdW-DF2, 7 differences between them of over 0.2 eV (0.61 on average) were 25% off, and 100% had the right sign. So rev-vdW-DF2 missed our pass mark (0.2 eV and 25%, with differences under 50% off and 85% right in sign). Trends between faces are barely tested. No measured case had a halogen, a precursor or a large ligand, or was on Mo or a compound.", "That check is of clean faces. Among spectators only two values were checked, water's binding among O on Ru and CO's barrier to burning among O on Rh (with 0.44 of a layer, against the measured 0.5), and the mean absolute error was 0.18 eV (20% of the mean size) in rev-vdW-DF2, 0.33 (37%) in r²SCAN+rVV10, 0.18 (21%) in optB88-vdW and 0.27 (30%) in RPBE. These are too few for a pass.", "A lower arrangement may exist. A fragment that is no step's reactant has seldom had such a start.", "Of 161 random states and tops on covered faces, a search twice as long from another seed found one lower by over 0.1 eV for 29 (18%), by 1.12 eV at most, and only a higher one for 25. It found one for 1 of the 2 that had none.", "In 14 random cases with no spin in the narrower cells, VASP's r²SCAN+rVV10 gave the saddles' heights over their two ends within 0.008 eV of this program's on average (1.0% of their mean size), and 0.04 eV at worst."], "search": "The learned potential PET-MAD relaxed 118 starts, and then 64 changes to the lowest. Some were set aside, as a spectator rose out of contact with the slab (20 starts); one of the slab's atoms left its site (18 starts); it bonded to a spectator (17 starts); it broke up (6 starts); two spectators came within bonding distance (2 starts). Another learned potential relaxed the lowest again. DFT relaxed 3 of the proposed structures.", "reaction": "2 HI(g) + SiH4(g) → SiHI2* + 2.5 H2(g)", "its_energy_eV": {"covered": {"rev-vdW-DF2": -1.05, "r²SCAN+rVV10": -1.02, "optB88-vdW": -1.11, "RPBE": 0.74, "range": "1.85 eV, 189% of their mean size (0.09 eV without RPBE)", "signs": "differ, but only by RPBE's"}, "clean": {"rev-vdW-DF2": -2.6, "r²SCAN+rVV10": -2.61, "optB88-vdW": -2.59, "RPBE": -1.48}}, "rise_from_the_clean_face_eV": {"rev-vdW-DF2": 1.55, "r²SCAN+rVV10": 1.59, "optB88-vdW": 1.48, "RPBE": 2.21, "range": "0.73 eV, 43% of their mean size (0.11 eV without RPBE)", "signs": "agree"}, "in_rev-vdW-DF2": {"bonded": "Si to 1 Si", "bonded_on_the_clean_face": "Si to 1 Ta; I to 1 Si and 1 Ta", "bonds_to_the_slab_Å": {"Si2–Si(s)": [2.39]}, "own_bonds_Å": {"I1–Si2": 2.5, "Si2–H3": 1.49, "Si2–I4": 2.49}, "bader_charge_e": -0.02, "bader_charges_e": {"I1": -0.46, "Si2": 1.48, "H3": -0.6, "I4": -0.45}, "work_function_eV": {"the_layer_alone": 5.26, "with_it": 5.23}, "wavenumbers_cm-1": "31 39 39 57 63 97 243 334 342 627 692 2174", "to_the_nearest_spectators_Å": ["Si2–Br(l) 3.25", "H3–Br(l) 3.32", "Si2–Br(l) 3.40"], "structure_Å": "I1 0.00 0.00 3.54; Si2 -1.93 -1.39 2.79; H3 -3.12 -0.74 3.40; I4 -1.55 -3.61 3.86; Si(s) -1.94 -1.52 0.40; Br(l) -4.75 -2.84 2.04; Br(l) -4.73 1.89 2.18; Br(l) 0.72 -2.66 1.08"}, "doubts": ["Some of these results are doubtful; see the notes after them."], "notes_on_the_results": {"doubts": ["SiHI2*, with the layer, moves an atom of the slab by about 1.69 Å, so it doesn't simply lie on the face as that was cut.", "In rev-vdW-DF2 2 of 5 starts of SiHI2* on the clean face didn't stay as they were. The lowest of those became SiHI* + I*, 0.58 eV below the given state, which may be short-lived."]}, "run_times": ["a search for a fragment's layers with the learned potential PET-MAD (109 atoms): 3,110 s on 16 vCPUs (AMD EPYC).", "anneals by molecular dynamics, and relaxations with a learned potential, and not DFT (99 atoms): 97 s on one shared H100.", "relaxations with a learned potential, and not DFT, 2 runs (99 to 103 atoms): 1 to 2 s each on one shared H100.", "rev-vdW-DF2 relaxation of a slab in our DFT code, 8 runs (99 to 103 atoms): 123 to 301 s each on 16 vCPUs (AMD EPYC, Intel Xeon).", "rev-vdW-DF2 single point on a slab in our DFT code, with a search for lower electronic states, 3 runs (99 to 103 atoms): 60 to 666 s each on 16 vCPUs (AMD EPYC, Intel Xeon).", "a search for a fragment's poses with the learned potential PET-MAD (91 atoms): 813 s on 16 vCPUs (AMD EPYC).", "a search for a fragment's poses among spectators with the learned potential PET-MAD (103 atoms): 575 s on 16 vCPUs (AMD EPYC).", "r²SCAN+rVV10 single point on a slab in our DFT code, with a search for lower electronic states, 2 runs (99 to 103 atoms): 281 to 423 s each on 16 vCPUs (AMD EPYC, Intel Xeon).", "optB88-vdW single point on a slab in our DFT code, with a search for lower electronic states, 2 runs (99 to 103 atoms): 69 to 100 s each on 16 vCPUs (AMD EPYC).", "RPBE single point on a slab in our DFT code, with a search for lower electronic states, 2 runs (99 to 103 atoms): 75 to 94 s each on 16 vCPUs (AMD EPYC, Intel Xeon).", "rev-vdW-DF2 force constants of an adsorbate by finite differences in our DFT code (103 atoms): 1,017 s on 16 vCPUs (Intel Xeon)."]}